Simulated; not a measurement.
{"formula": "FrAcS2", "space_group": "R-3m", "property": "spin–orbit splittings at the band edges", "method": {"name": "r²SCAN with spin–orbit coupling", "program": "dft", "known_error": "In our tests on 11 semiconductors with no atom heavier than tellurium, r²SCAN's split-off energies were typically 5% under the measured ones (in Carrier and Wei, arXiv:cond-mat/0403409), while its gaps are usually too narrow, and its spin splittings have had only one test against measurement (Sakano et al., arXiv:1205.3005)."}, "notes": ["The bands, and so the gap, were made self-consistent with spin–orbit coupling, with no atom moved.", "The crystal has an inversion, which with time reversal keeps every level twofold, so no band's spins are split.", "Coordinates of k are in the reciprocal axes of the conventional cell.", "The remaining notes are on the crystal's structure and ground state.", "Nearly all the compounds of Fr from which the hull is built are copies of like elements' compounds, so a missing competing phase is likelier than usual.", "The gap in r²SCAN+rVV10 is typically 20 to 30% too narrow, by our tests."], "structure": {"cell": {"a": 4.462, "c": 24.674}, "sites": [["Fr", "3a", 0, 0, 0], ["Ac", "3b", 0, 0, 0.5], ["S", "6c", 0, 0, 0.23]], "relaxed_in": "r²SCAN+rVV10", "starting_structure": "a guess, made by putting other elements into another crystal's structure, with its cell estimated from like compounds, by learned potentials and a fit to DFT's volumes"}, "values": {"r²SCAN_gap_without_the_coupling_eV": 2.97, "r²SCAN_gap_with_the_coupling_eV": 2.9, "valence_top_at": "zone-boundary point k = (0, 0.5, 1)", "conduction_bottom_at": "zone-boundary point k = (0, 0.5, 1)", "valence_spin_splitting_meV": 0, "valence_spin_splitting_coefficient_α_eV_Å": 0, "conduction_spin_splitting_meV": 0, "conduction_spin_splitting_coefficient_α_eV_Å": 0}, "ground_state": {"method": "r²SCAN+rVV10", "program": "dft", "energy_above_hull_meV_per_atom": 0, "magnetic_order": "none"}, "notes_on_the_results": {"notes": ["Without the coupling, neither edge is a threefold level that lies clear of the other bands, so no split-off energy is given."]}, "run_times": {"this_property": ["r²SCAN single point, 2 runs (4 atoms): 3 s (64 k-points) and 12 s (338 k-points) on 4 vCPUs (Intel Xeon).", "r²SCAN single point with band energies, 3 runs (4 atoms, 64 k-points): from 5 s (bands at 22 k-points) to 12 s (bands at 52 k-points) on 4 vCPUs (Intel Xeon), summing to 23 s.", "r²SCAN+SOC single point with band energies (4 atoms, 64 k-points, with a search for the band edges over many further k-points): 52 s on 16 vCPUs (Intel Xeon).", "Together these used 16 vCPU-minutes."]}}